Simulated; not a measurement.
{"material": "amorphous Si₅₁La₄₉ oxynitride with 14% N", "family": "silicate, aluminate and oxynitride glasses", "design": {"Al": 0, "Mg": 0, "Sr": 0, "La": 49, "Y": 0, "Sc": 0, "Ta": 0, "Ti": 0, "nitrogen": 14}, "nominal_atomic_percent": {"Si": 19.32, "La": 18.56, "O": 53.43, "N": 8.7}, "method": "A learned potential (a NEP fitted to r²SCAN) cooled 16 melts of about 402 atoms from 3752 K at 7 K/ps in LAMMPS. Anions were kept from pairing in the melts, and any percentage of N in the name is of the anions. The densities and neighbours are the potential's, at 300 K, over the 16 that stayed amorphous. The mean coordination counts the anions around a cation, which lie within 3.2 Å of La and 2.1 Å of Si, or 0.1 Å more for nitrogen. The neighbours are counted in the same way. The rest are means over small cells, which the potential quenched faster. r²SCAN in the DFT code relaxed the atoms without spin, in a cell whose volume the potential had set, and HSE06 was run on the result. A gap lies between a cell's highest filled and lowest empty levels at Γ, so tail and defect states count. The formation energy is from the elements' crystals and O₂ and N₂ molecules, with no correction. The quench is many orders of magnitude faster than any real melt's, and the glass has no hydrogen or pores, so a deposited film may be denser or lighter. This composition may crystallise, unmix or lose nitrogen when it is really melted.", "check_against_measurements": {"summary": "This method's density was compared with 56 measurements on bulk silicate, aluminate and oxynitride glasses, of which 23 were new after the potential's last refit. It was 4% low on average and 11% low at worst, in the only glass with Ta, and a change between two glasses was off by 3.7% (root mean square). Only one glass had Ti, and every one with nitrogen also had Mg, Sr, Sc, Y or La. The number density is the same quantity over the known mean mass, so it has the same errors. No deposited film was compared, and nor was any gap, formation energy or coordination number.", "properties": {"density": {"bar": "met", "least_change_taken_as_resolved": "8%"}, "number density": {"bar": "met", "least_change_taken_as_resolved": "8%"}}}, "density_g_per_cm3": {"mean": 4.652, "standard_error": 0.008}, "atoms_per_nm3": {"mean": 68.367, "standard_error": 0.107}, "mean_coordination": {"mean": 5.591, "standard_error": 0.013}, "formation_energy_ev_per_atom": {"mean": -3.061, "standard_error": 0.005}, "r2scan_gap_ev": {"mean": 3.613, "standard_error": 0.175}, "hse06_gap_ev": {"mean": 4.679, "standard_error": 0.16}, "each_glass_density_g_per_cm3": [4.669, 4.612, 4.603, 4.709, 4.64, 4.672, 4.667, 4.577, 4.664, 4.674, 4.667, 4.635, 4.671, 4.654, 4.688, 4.63], "neighbours": {"La": {"O": {"number": 6.408, "distance_angstrom": 2.571}, "N": {"number": 0.837, "distance_angstrom": 2.706}}, "Si": {"O": {"number": 3.074, "distance_angstrom": 1.647}, "N": {"number": 0.926, "distance_angstrom": 1.71}}}, "small_cells": {"asked": 6, "relaxed": 6, "with_hse06": 6, "whose_relaxation_ended_early": 0, "with_crystalline_order": 0}, "run_times": ["a learned potential's quench at 7 K/ps in LAMMPS, 4 melts to a run, 4 runs (401 to 404 atoms): 2,906 to 3,368 s each on 4 vCPUs (Intel Xeon).", "a learned potential's quench of 6 small cells in LAMMPS (79 atoms): 244 s on 4 vCPUs (AMD EPYC).", "r²SCAN relaxation, 6 runs (79 to 82 atoms): 41 to 98 s each on 16 vCPUs (Intel Xeon).", "r²SCAN single point, 6 runs (79 to 82 atoms): 8 to 13 s each on 16 vCPUs (Intel Xeon).", "HSE06 single point, 6 runs (79 to 82 atoms): 26 to 56 s each on 16 vCPUs (Intel Xeon)."]}